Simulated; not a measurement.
{"formula": "MgMn2Fe2(PO4)4", "space_group": "P1", "property": "Bader charges", "method": {"name": "r²SCAN+U (U = 1.7 eV on Mn and 2.5 eV on Fe), with Bader's analysis of the density", "program": "our DFT code", "known_error": "In our tests on over 100 crystals, our DFT code's and VASP's mean charges of an element differed by 0.01 e in the median, and by about 0.3 e at most, in perchlorates, where our DFT code's match a calculation with all the electrons."}, "notes": ["Sites are numbered by element in the order of the structure's list, and are given only where an element's atoms differ by 0.05 e or more.", "A Bader charge is not an oxidation state: in a salt it's usually smaller, and in an alloy it also counts how the atoms share the space.", "Our own script averages the atoms' charges, and gives any maximum of the density on a bond between two like atoms of a non-metal or metalloid to those atoms.", "The remaining notes are on the crystal's structure and ground state.", "In our tests on oxides, the gap in r²SCAN with a U missed measured ones by 0.5 eV on average, and was about as often too wide as too narrow.", "r²SCAN+U can choose the wrong magnetic order, or give one to a crystal that really has none."], "caution": "The crystal's structure or ground state is in some doubt; see the notes after the results.", "structure": {"cell": {"a": 4.801, "b": 6.03, "c": 10.11, "alpha": 90.54, "beta": 92.73, "gamma": 90.66}, "sites": [["Mg", "1a", -0.0028, 0.0006, 0.0005], ["Mn", "1a", 0.4796, 0.277, 0.7734], ["Mn", "1a", 0.9401, 0.7766, 0.7042], ["Fe", "1a", 0.0604, 0.2552, 0.2899], ["Fe", "1a", 0.5234, 0.7433, 0.2292], ["P", "1a", 0.1053, 0.7599, 0.3991], ["P", "1a", 0.4139, 0.7477, 0.9102], ["P", "1a", 0.5799, 0.2502, 0.0936], ["P", "1a", 0.8988, 0.2687, 0.5991], ["O", "1a", 0.1808, 0.7675, 0.5444], ["O", "1a", 0.2396, 0.5582, 0.326], ["O", "1a", 0.246, 0.9508, 0.3201], ["O", "1a", 0.2124, 0.2537, 0.6285], ["O", "1a", 0.2518, 0.9439, 0.8436], ["O", "1a", 0.2641, 0.2277, 0.096], ["O", "1a", 0.2989, 0.5372, 0.8391], ["O", "1a", 0.3124, 0.7582, 0.0539], ["O", "1a", 0.6876, 0.2424, 0.9508], ["O", "1a", 0.696, 0.4548, 0.1696], ["O", "1a", 0.7282, 0.7749, 0.9047], ["O", "1a", 0.7348, 0.0461, 0.1589], ["O", "1a", 0.7434, 0.0822, 0.6801], ["O", "1a", 0.7909, 0.7579, 0.372], ["O", "1a", 0.7663, 0.4729, 0.664], ["O", "1a", 0.8363, 0.2481, 0.4524]], "relaxed_in": "r²SCAN+U (U = 1.7 eV on Mn and 2.5 eV on Fe)", "starting_structure": "a calculated one from the Materials Project"}, "values": {"mean_charges_e": {"Mg": 1.78, "Mn": 1.76, "Fe": 1.79, "P": 3.87, "O": -1.52}, "charges_of_unlike_sites_e": {"Mn1": 1.88, "Mn2": 1.63, "Fe1": 1.57, "Fe2": 2.0, "O1": -1.52, "O2": -1.48, "O3": -1.49, "O4": -1.46, "O5": -1.59, "O6": -1.59, "O7": -1.48, "O8": -1.55, "O9": -1.55, "O10": -1.51, "O11": -1.6, "O12": -1.57, "O13": -1.45, "O14": -1.47, "O15": -1.52, "O16": -1.5}, "mean_basin_volumes_Å3": {"Mg": 4.8, "Mn": 9.6, "Fe": 9.3, "P": 2.8, "O": 14.9}}, "ground_state": {"method": "r²SCAN+U", "program": "our DFT code", "energy_above_hull_meV_per_atom": 43, "magnetic_order": "antiferromagnetic", "kind_of_order_is_decided_in_this_method": false}, "notes_on_the_results": {"notes": ["The remaining notes are on the crystal's structure and ground state.", "The magnetic order is undecided, since the lowest states are too close to rank with confidence."]}, "run_times": {"this_property": ["Our DFT code, r²SCAN+U single point with Bader charges (50 atoms, 64 k-points, spin-polarised): 2.7 min on 16 vCPUs (AMD EPYC)."]}}